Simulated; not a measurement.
{"formula": "C14H12O2Se", "space_group": "C2/c", "property": "band gap", "method": {"name": "HSE06, without phonons or spin–orbit coupling, but for the values that name the coupling", "program": "dft", "known_error": "In our tests on crystals of molecules or rare-gas atoms, HSE06's gap was 2 to 4.6 eV narrower than our G₀W₀'s and 3.8 narrower than one measured band gap, though 0.3 above one edge of absorption."}, "notes": ["Coordinates of k are in the reciprocal axes of the conventional cell."], "structure": {"cell": {"a": 10.835, "b": 11.367, "c": 9.137, "beta": 93.56}, "sites": [["C", "8f", 0.0144, 0.2078, 0.0287], ["C", "8f", 0.1023, 0.165, 0.5504], ["C", "8f", 0.1262, 0.2083, 0.691], ["C", "8f", 0.1867, 0.0876, 0.494], ["C", "8f", 0.1853, 0.3986, 0.2806], ["C", "8f", 0.2072, 0.444, 0.4215], ["C", "8f", 0.2308, 0.1785, 0.7777], ["H", "8f", 0.0043, 0.2333, 0.3591], ["H", "8f", 0.0832, 0.1361, 0.0367], ["H", "8f", 0.1027, 0.4227, 0.214], ["H", "8f", 0.1415, 0.5045, 0.4655], ["H", "8f", 0.1703, 0.053, 0.3837], ["H", "8f", 0.2472, 0.2137, 0.8871], ["O", "8f", 0.0587, 0.3063, 0.9556], ["Se", "4e", 0, 0.6839, 0.25]], "relaxed_in": "r²SCAN+rVV10", "starting_structure": "a measured one from the Crystallography Open Database"}, "values": {"band_gap_eV": 4.97, "gap_type": "indirect", "valence_top_at": "zone-boundary point k = (0.5, 0.5, 0)", "conduction_bottom_at": "zone-boundary point k = (0.5, 0.5, −0.5)", "least_direct_gap_eV": 5.01, "least_direct_gap_at": "zone-boundary point k = (0.5, 0.5, 0)", "band_gap_with_spin_orbit_eV": 4.97}, "ground_state": {"method": "r²SCAN+rVV10", "program": "dft", "energy_above_hull_meV_per_atom": 254, "band_gap_eV": 4.04, "magnetic_order": "none"}, "notes_on_the_results": {"notes": ["Spin–orbit coupling doesn't change the gap in r²SCAN on this structure, and so is taken not to change HSE06's."]}, "run_times": {"this_property": ["HSE06 single point with band energies (58 atoms, 12 k-points, bands at 3 k-points): 17 s on 16 vCPUs (AMD EPYC).", "r²SCAN single point, 2 runs (58 atoms): 4 s (24 k-points) and 12 s (72 k-points) on 16 vCPUs (AMD EPYC).", "r²SCAN single point with band energies, 3 runs (58 atoms, 24 k-points): from 9 s (bands at 30 k-points) to 11 s (bands at 15 k-points) on 16 vCPUs (AMD EPYC), summing to 30 s.", "r²SCAN+SOC single point with band energies (58 atoms, 24 k-points, with a search for the band edges over many further k-points): 15 s on 16 vCPUs (AMD EPYC).", "Together these used 21 vCPU-minutes.", "Of these, the runs added for a study of the band edges with spin–orbit coupling (methods run: r²SCAN, r²SCAN+SOC) used 16 vCPU-minutes.", "A calculation may also rest on runs that weren't added for it."]}}